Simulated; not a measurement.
{"formula": "C10H8CuN2O6PV", "space_group": "P-1", "property": "effective masses", "method": {"name": "r²SCAN+rVV10 without spin–orbit coupling or phonons, as the bare bands' conductivity masses, averaged over each edge's carriers at 300 K", "program": "The DFT code and BoltzTraP2 26.3.1"}, "notes": ["A carrier's mass is the harmonic mean over directions.", "The distance to the next band is the least at one k-point, among the states within 0.1 eV of the edge.", "The moments are held in their order, which a real crystal may have lost at 300 K. Another order, even of nearly the same energy, can halve or double a heavy mass.", "Values are capped at 50 mₑ. A heavier mass is only rough, and the interpolation's noise can make it far too light.", "Coordinates of k are in the reciprocal axes of the conventional cell.", "The remaining notes are on the crystal's structure and ground state.", "r²SCAN binds monovalent Cu in oxides too weakly against divalent Cu and the metal, by about 0.1 eV for each Cu atom in our test against measurement. So it makes Cu₂O unstable against CuO and Cu, though the real one is stable.", "Without a U, the gap in r²SCAN+rVV10 of a compound with moments on an open d shell can be several times too narrow.", "r²SCAN+rVV10 can choose the wrong magnetic order, or give one to a crystal that really has none."], "caution": "Some of these results are doubtful; see the notes after them.", "structure": {"cell": {"a": 5.485, "b": 10.099, "c": 11.574, "alpha": 73.31, "beta": 80.01, "gamma": 87.45}, "sites": [["N", "2i", 0.0774, 0.2638, 0.157], ["N", "2i", 0.4039, 0.188, 0.2991], ["H", "2i", 0.0837, 0.4931, 0.6975], ["H", "2i", 0.0803, 0.7759, 0.978], ["H", "2i", 0.1533, 0.4278, 0.4338], ["H", "2i", 0.2565, 0.8575, 0.4783], ["H", "2i", 0.3094, 0.9439, 0.6563], ["H", "2i", 0.3828, 0.4376, 0.842], ["H", "2i", 0.386, 0.5869, 0.9848], ["H", "2i", 0.468, 0.3309, 0.5662], ["Cu", "2i", 0.3315, 0.1187, 0.1656], ["V", "2i", 0.1357, 0.8001, 0.247], ["C", "2i", 0.076, 0.3379, 0.2374], ["C", "2i", 0.0868, 0.7095, 0.9192], ["C", "2i", 0.0883, 0.5534, 0.7609], ["C", "2i", 0.2556, 0.523, 0.8422], ["C", "2i", 0.2567, 0.6035, 0.9212], ["C", "2i", 0.2551, 0.2913, 0.3211], ["C", "2i", 0.2733, 0.3452, 0.417], ["C", "2i", 0.3962, 0.8137, 0.534], ["C", "2i", 0.4249, 0.863, 0.6314], ["C", "2i", 0.4492, 0.2909, 0.4907], ["P", "2i", 0.3273, 0.109, 0.8907], ["O", "2i", 0.1263, 0.2069, 0.8299], ["O", "2i", 0.1225, 0.9361, 0.2967], ["O", "2i", 0.1222, 0.6635, 0.3623], ["O", "2i", 0.2459, 0.0696, 0.0279], ["O", "2i", 0.3661, 0.9878, 0.8372], ["O", "2i", 0.4355, 0.7962, 0.1466]], "relaxed_in": "r²SCAN+rVV10", "starting_structure": "a measured one from the Crystallography Open Database"}, "values": {"electron_mass_mₑ": "over 50", "electron_masses_by_direction_mₑ": {"at 22° from the normal to the bc plane": "over 50", "at 19° from b": "over 50", "at 3° from the normal to the ab plane": "over 50"}, "electron_density_of_states_mass_mₑ": 20, "effective_density_of_conduction_states_at_300_K_per_cm3": 2.3e+21, "conduction_bottom_at": "zone-boundary point k = (0.5, 0.5, 0.5)", "distance_to_the_next_conduction_band_of_its_spin_eV": 0.42, "hole_mass_mₑ": "over 50", "hole_masses_by_direction_mₑ": {"at 19° from a": "over 50", "at 17° from b": "over 50", "at 4° from the normal to the ab plane": "over 50"}, "hole_density_of_states_mass_mₑ": 18, "effective_density_of_valence_states_at_300_K_per_cm3": 1.9e+21, "valence_top_at": "zone-boundary point k = (0, 0.5, 0)", "distance_to_the_next_valence_band_of_its_spin_eV": 0.26}, "ground_state": {"method": "r²SCAN+rVV10", "program": "dft", "energy_above_hull_meV_per_atom": 204, "magnetic_order": "antiferromagnetic"}, "notes_on_the_results": {"notes": ["Electrons, whose edge lies at the zone-boundary point k = (0.5, 0.5, 0.5): 230 mₑ at 22° from the normal to the bc plane, 620 at 19° from b and 5600 at 3° from the normal to the ab plane, with a harmonic mean of 480. Their density-of-states mass, with all bands and valleys, is 20.1 mₑ. At the edge's own wavevector, the next band of its spin lies 0.53 eV higher. Among the states within 0.1 eV of the edge, that vertical distance falls to about 0.42 eV.", "Holes, whose edge lies at the zone-boundary point k = (0, 0.5, 0): 77 mₑ at 19° from a, 210 at 17° from b and 1500 at 4° from the normal to the ab plane, with a harmonic mean of 160. Their density-of-states mass, with all bands and valleys, is 17.7 mₑ. At the edge's own wavevector, the next band of its spin lies 0.30 eV lower. Among the states within 0.1 eV of the edge, that vertical distance falls to about 0.26 eV.", "HSE06 puts the conduction bottom at zone-boundary point k = (0, 0, 0.5), so the electrons' masses may differ from these.", "HSE06 puts the valence top at zone-boundary point k = (0, 0, 0.5), so the holes' masses may differ from these.", "The gap of these bands, 1.97 eV, is well under HSE06's, 3.74, but HSE06 can overstate the gaps of such compounds, so either may be the nearer."], "on_the_method": {"known_error": "We have no test on magnets or on bands as narrow as its electrons' and holes', whose masses depend strongly on the functional, and whose real carriers often hop as small polarons."}}, "run_times": {"this_property": ["r²SCAN+rVV10 single point with band energies, 4 runs (58 atoms, 72 k-points, spin-polarised): from 2.5 min (bands at 40 k-points) to 9.6 min (bands at 320 k-points) on 16 vCPUs (AMD EPYC), summing to 24 min.", "BoltzTraP2, band interpolation and Boltzmann transport (58 atoms, 8 bands, 50 irreducible k-points): 4 s on 4 vCPUs (AMD EPYC).", "Together these used 6.5 vCPU-hours."]}}